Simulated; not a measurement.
{"property": "binding energies and charge levels of a defect pair", "host": "monoclinic ZrO₂", "formula": "ZrO2", "space_group": "P2_1/c", "defect": "an interstitial H next to an interstitial O", "symbol": "H_i–O_i", "method": "The defects' values and the gaps are calculated by DFT, and not measured. The main ones are the hybrid HSE06's, with PBE0's and r²SCAN's beside them where those were obtained. The program is the DFT code, a plane-wave PAW code, at 420 eV, with one mean-value k-point in each supercell. In every functional the cell is held at r²SCAN's lattice, and the host's sites and the distances between them are r²SCAN's. At each charge r²SCAN relaxed many starts in the small cell (sites, bonds made or broken, spins and random moves), and the best of those in the main cell. HSE06 then relaxed the best few at the charges that might be stable, with further starts where a carrier might settle on one atom. PBE0, whose gap is wider, relaxed HSE06's lowest states again. Charged cells have Kumagai and Oba's correction (Phys. Rev. B 89, 195205), by our own code, with the static permittivity. Band edges are the perfect crystal's in the same functional, a hybrid's from a coarse mesh plus r²SCAN's change to a fine one, and they aren't shifted to the measured gap. Some of the pair's states weren't run in PBE0 or the large cell. A hybrid's band edges have the atoms where its own relaxed perfect supercell has them. As a check of the size, r²SCAN's lowest structures were relaxed again in the large cell. There is no spin–orbit coupling, dispersion term or vibrational energy. Each run's spin is collinear and fixed. Open shells with no net spin were tried only on dangling bonds in a covalent crystal, or where some moments had turned over by themselves. Holes on separate anions were mostly tried only with parallel spins, so their net spin is undecided.", "known_error": "Against 60 measured levels of pairs, most of them in Si and none a deep one in an oxide, this method's HSE06 missed by 0.09 eV on average and by at most 0.42, so close levels or spins may be in the wrong order, and 14 of the 60 came out metastable or at or beyond a band's edge. Against 18 measured binding energies HSE06 missed by 0.21 eV on average and by at most 0.74, nearly always binding too strongly. Other functionals' values weren't checked against measurements. Levels in wide-gap oxides and nitrides are probably less sure, since they move with the share of exact exchange. The large cell moved about 95% of r²SCAN's levels and bindings by 0.09 eV or less, though it tends to move a layered host's further. Searching 61 defects again, with three times the random moves, found a lower state in HSE06 for 5 of them, by 0.2 to 0.5 eV, and at 7 of 183 stable charges.", "definitions": "The two parts are nearest neighbours of their kinds of site, and an interstitial lies beside its partner or on an atom beside it. A binding energy is the separate parts' energy less the pair's, so it's positive where they attract. At a fixed charge the parts share it in the cheapest way that their counted states allow, which may leave a hole (h⁺) or an electron (e⁻) to the crystal. At a given Fermi level each has its own stable charge, and electrons come and go at that level. A neutral defect is the lowest of its neutral state and its charged ones with their carriers given to the crystal, at the band's edge or self-trapped. Each charge has the lowest sites, shape and spin that were found for it, so a level may join states on unlike sites. Levels are thermodynamic. Stable charges, structures and unlabelled values are HSE06's. A level at or just beyond an edge is of a localised state, and may lie inside the real gap, above all where HSE06's is too narrow. Another functional's values are for the same charges, from its own valence band, and may lie outside its own gap. They're left out where no such state was obtained in it, or its lowest isn't counted. A state isn't counted if a carrier has over 30% of its weight spread on the far half of the atoms, so shallow, hydrogen-like levels are missing, and such a donor or acceptor shows as charged across the gap. Nor is one in which the host breaks down at an extreme charge, by joining its anions with more holes than the parts bring or by further atoms leaving their sites, though most that have a milder charge's shape do count, as do most pairs with v_O at +2. Such states weren't searched in full. A state's energy is its cell's less the perfect cell's, with its electrons exchanged at the valence band's top and no reservoir for its atoms. Its nearest atoms are in Å from its middle. An atom's moment is the spin in its share of the cell, which can be a neighbour's dangling bond's. A small v is a vacancy.", "notes_with_values_in_HSE06_unless_they_name_another_method": ["Some of these results are doubtful; see the notes after them."], "band_gap_eV": {"HSE06": 5.29, "PBE0": 6.04, "r2SCAN": 4.16}, "binding_energies": {"at_fixed_charge": [{"reaction": "H_i(+1) + O_i(+2) → H_i–O_i(+3)", "binding_eV": {"HSE06": -0.17, "r2SCAN": -0.21}}, {"reaction": "H_i(+1) + O_i(0) → H_i–O_i(+1)", "binding_eV": {"HSE06": 0.19, "r2SCAN": 0.18, "r2SCAN_in_the_large_cell": 0.19}}, {"reaction": "H_i(+1) + O_i(-2) → H_i–O_i(-1)", "binding_eV": {"HSE06": 1.01, "PBE0": 1.01, "r2SCAN": 0.94, "r2SCAN_in_the_large_cell": 0.94}}, {"reaction": "H_i(-1) + O_i(-2) → H_i–O_i(-3)", "binding_eV": {"HSE06": -0.16, "PBE0": -0.17, "r2SCAN": -0.2, "r2SCAN_in_the_large_cell": -0.26}}], "by_fermi_level_in_HSE06": [{"fermi_level": "the host's own trapped hole's", "reaction": "H_i(+1) + O_i(+2) → H_i–O_i(+3)", "binding_eV": {"HSE06": -0.17}}, {"fermi_level": "mid-gap", "reaction": "H_i(+1) + O_i(-2) → H_i–O_i(-1)", "binding_eV": {"HSE06": 1.01}}, {"fermi_level": "the conduction band's bottom", "reaction": "H_i(-1) + O_i(-2) → H_i–O_i(-3)", "binding_eV": {"HSE06": -0.16}}], "between_neutral_defects_in_HSE06": {"binding_eV": {"HSE06": 2.61}, "with_their_carriers_in_the_crystal": []}}, "stable_charges_in_HSE06": [3, 1, -1, -3], "charge_transition_levels": [{"transition": "(+3/+1)", "above_valence_band_eV": {"HSE06": 0.82, "r2SCAN": 0.04}, "below_conduction_band_in_HSE06_eV": 4.46}, {"transition": "(+1/-1)", "above_valence_band_eV": {"HSE06": 2.1, "r2SCAN": 1.29, "r2SCAN_in_the_large_cell": 1.29}, "below_conduction_band_in_HSE06_eV": 3.18}, {"transition": "(-1/-3)", "above_valence_band_eV": {"HSE06": 4.62, "PBE0": 5.01, "r2SCAN": 3.8, "r2SCAN_in_the_large_cell": 3.83}, "below_conduction_band_in_HSE06_eV": 0.67}], "levels_of_metastable_charges_between": [{"transition": "(+3/+2)", "above_valence_band_eV": {"HSE06": 0.92, "r2SCAN": -0.04}, "below_conduction_band_in_HSE06_eV": 4.36}, {"transition": "(+2/+1)", "above_valence_band_eV": {"HSE06": 0.72, "r2SCAN": 0.12}, "below_conduction_band_in_HSE06_eV": 4.57}, {"transition": "(+1/0)", "above_valence_band_eV": {"HSE06": 2.63, "r2SCAN": 1.65}, "below_conduction_band_in_HSE06_eV": 2.66}, {"transition": "(0/-1)", "above_valence_band_eV": {"HSE06": 1.58, "r2SCAN": 0.93}, "below_conduction_band_in_HSE06_eV": 3.71}, {"transition": "(-2/-3)", "above_valence_band_eV": {"HSE06": 3.05}, "below_conduction_band_in_HSE06_eV": 2.24}], "parts_alone": {"H_i": {"stable_charges_in_HSE06": [1, -1], "charge_transition_levels": [{"transition": "(+1/-1)", "above_valence_band_eV": {"HSE06": 4.03, "PBE0": 4.42, "r2SCAN": 3.23, "r2SCAN_in_the_large_cell": 3.23}, "below_conduction_band_in_HSE06_eV": 1.25}], "levels_of_metastable_charges_between": [{"transition": "(+1/0)", "above_valence_band_eV": {"HSE06": 5.04}, "below_conduction_band_in_HSE06_eV": 0.24}, {"transition": "(0/-1)", "above_valence_band_eV": {"HSE06": 3.02}, "below_conduction_band_in_HSE06_eV": 2.27}]}, "O_i": {"stable_charges_in_HSE06": [2, 0, -2], "charge_transition_levels": [{"transition": "(+2/0)", "above_valence_band_eV": {"HSE06": 1.0, "PBE0": 1.39, "r2SCAN": 0.23, "r2SCAN_in_the_large_cell": 0.24}, "below_conduction_band_in_HSE06_eV": 4.28}, {"transition": "(0/-2)", "above_valence_band_eV": {"HSE06": 2.51, "PBE0": 2.9, "r2SCAN": 1.66, "r2SCAN_in_the_large_cell": 1.66}, "below_conduction_band_in_HSE06_eV": 2.77}], "levels_of_metastable_charges_between": [{"transition": "(+2/+1)", "above_valence_band_eV": {"HSE06": 1.03, "PBE0": 1.42, "r2SCAN": 0.15, "r2SCAN_in_the_large_cell": 0.15}, "below_conduction_band_in_HSE06_eV": 4.26}, {"transition": "(+1/0)", "above_valence_band_eV": {"HSE06": 0.98, "PBE0": 1.35, "r2SCAN": 0.32, "r2SCAN_in_the_large_cell": 0.33}, "below_conduction_band_in_HSE06_eV": 4.31}, {"transition": "(0/-1)", "above_valence_band_eV": {"HSE06": 2.96, "PBE0": 3.34, "r2SCAN": 2.01, "r2SCAN_in_the_large_cell": 2.02}, "below_conduction_band_in_HSE06_eV": 2.33}, {"transition": "(-1/-2)", "above_valence_band_eV": {"HSE06": 2.07, "PBE0": 2.45, "r2SCAN": 1.32, "r2SCAN_in_the_large_cell": 1.31}, "below_conduction_band_in_HSE06_eV": 3.22}]}}, "states": [{"method": "HSE06", "charge": 3, "stable_for_fermi_levels_eV": [0.0, 0.82], "net_spin_μB": 0, "structure": "One O lies between the sites, with 2 O at 1.41 to 1.43 Å and 3 Zr at 2.41 to 2.73 Å. One H lies between the sites, with 1 O at 0.97 Å. Those two atoms are 3.43 Å apart.", "energy_eV": {"HSE06": -583.538}, "of_which_Kumagai_Oba_correction_eV": 0.91, "nearest_atoms": ["O 0.48 -1.53 -0.59", "H -0.48 1.53 0.59", "O -0.16 0.76 0.10", "O 0.68 -2.61 -1.49", "O 0.41 -2.08 0.73", "O 0.46 3.12 0.97", "O -1.91 2.79 -0.74", "Zr 1.83 1.74 0.23", "Zr -1.48 -0.97 0.69", "O 0.44 -0.18 -2.70", "O -2.34 2.70 1.88", "Zr 2.21 -1.25 -2.46", "Zr -0.81 1.28 -2.02", "O -2.00 -2.47 -0.72", "O -0.50 -0.32 2.50", "Zr 1.80 -3.77 0.26", "O 0.94 2.35 -1.63", "O 3.15 -2.43 -0.79", "O -2.35 0.10 -0.98", "Zr -1.25 4.31 0.66", "O 2.82 0.18 -1.00", "O -2.87 0.19 1.65", "Zr -1.69 1.21 3.32"], "next_state_found": {"method": "HSE06", "higher_by_eV": {"HSE06": 0.12}, "net_spin_μB": 0, "structure": "One H lies between the sites, with 1 O at 0.97 Å. One O lies between the sites, with 2 O at 1.42 to 1.43 Å and 3 Zr at 2.43 to 2.71 Å. Those two atoms are 3.31 Å apart."}}, {"method": "HSE06", "charge": 2, "stable_for_fermi_levels_eV": null, "net_spin_μB": 1, "structure": "One O lies between the sites, with 1 O at 1.34 Å and 3 Zr at 2.24 to 2.83 Å. One H lies between the sites, with 1 O at 0.97 Å. Those two atoms are 3.52 Å apart. Its largest moments, in μB, are 0.57 on O, 0.18 on O, 0.14 on O and 0.11 on O.", "energy_eV": {"HSE06": -582.614}, "of_which_Kumagai_Oba_correction_eV": 0.459}, {"method": "HSE06", "charge": 1, "stable_for_fermi_levels_eV": [0.82, 2.1], "net_spin_μB": 0, "structure": "One H lies between the sites, with 1 O at 0.97 Å. One O lies 0.80 Å from a 3-fold site of O, with 1 O at 1.44 Å and 3 Zr at 2.19 to 2.43 Å. Those two atoms are 3.36 Å apart.", "energy_eV": {"HSE06": -581.892}, "of_which_Kumagai_Oba_correction_eV": 0.153, "nearest_atoms": ["O 0.68 -1.54 -0.03", "H -0.68 1.54 0.03", "O -0.31 0.75 -0.40", "O 0.06 -2.61 0.72", "O 0.35 3.08 0.45", "Zr -1.46 -1.08 0.19", "O -2.03 2.72 -1.26", "Zr 1.59 -3.69 -0.37", "Zr 1.70 1.66 -0.27", "Zr 1.12 -1.46 2.36", "O -2.45 2.62 1.36", "O 2.63 -2.57 1.34", "Zr -0.94 1.20 -2.54", "O 2.28 0.18 1.15", "O 0.81 -3.03 -2.23", "O -0.61 -0.39 2.03", "O 0.81 2.25 -2.16", "Zr -1.36 4.24 0.14", "O -2.45 0.01 -1.50", "O -2.93 0.10 1.12", "O 2.64 0.05 -1.48", "O 3.14 -2.51 -1.29", "Zr -3.62 1.60 -0.28"], "next_state_found": {"method": "HSE06", "higher_by_eV": {"HSE06": 0.12}, "net_spin_μB": 0, "structure": "One H lies between the sites, with 1 O at 0.96 Å. One O lies 0.74 Å from a 3-fold site of O, with 1 O at 1.44 Å and 3 Zr at 2.16 to 2.35 Å. Those two atoms are 3.04 Å apart."}}, {"method": "HSE06", "charge": 0, "stable_for_fermi_levels_eV": null, "net_spin_μB": 1, "structure": "One O lies between the sites, with 1 H at 0.97 Å, 5 O at 2.03 to 2.63 Å and 3 Zr at 2.28 to 2.40 Å. One H lies between the sites, with 1 O at 0.97 Å. Those two atoms are 0.97 Å apart. Its largest moments, in μB, are 0.69 on O and 0.24 on O.", "energy_eV": {"HSE06": -579.264}, "of_which_Kumagai_Oba_correction_eV": 0}, {"method": "HSE06", "charge": -1, "stable_for_fermi_levels_eV": [2.1, 4.62], "net_spin_μB": 0, "structure": "One O lies between the sites, with 1 H at 0.96 Å, 3 Zr at 2.18 to 2.39 Å and 6 O at 2.31 to 2.66 Å. One H lies between the sites, with 1 O at 0.96 Å. Those two atoms are 0.96 Å apart.", "energy_eV": {"HSE06": -577.683}, "of_which_Kumagai_Oba_correction_eV": -0.002, "nearest_atoms": ["O -0.19 -0.34 -0.29", "H 0.19 0.34 0.29", "O 1.15 1.24 1.74", "O -1.28 1.82 0.18", "O 1.70 1.24 -0.85", "Zr 0.89 -0.30 -2.19", "Zr 0.43 -2.39 0.35", "O -0.10 -2.11 -1.76", "O -0.96 -1.44 1.59", "Zr -2.26 0.07 0.84", "Zr 0.52 2.82 0.40", "O 2.16 -1.38 -0.58", "O -0.77 0.88 -2.57", "Zr 2.79 0.14 0.80", "O 1.62 -1.38 2.04", "Zr 0.08 -0.38 3.11", "O -1.56 0.82 2.69"], "next_state_found": {"method": "HSE06", "higher_by_eV": {"HSE06": 0.16}, "net_spin_μB": 0, "structure": "One H lies between the sites, with 1 O at 0.96 Å. One O lies between the sites, with 3 Zr at 2.12 to 2.13 Å and 6 O at 2.31 to 2.74 Å. Those two atoms are 3.25 Å apart."}}, {"method": "HSE06", "charge": -2, "stable_for_fermi_levels_eV": null, "net_spin_μB": 1, "structure": "One O lies between the sites, with 1 H at 1.65 Å, 3 Zr at 2.12 to 2.25 Å and 6 O at 2.35 to 2.68 Å. One H lies between the sites, with 1 O at 1.00 Å. Those two atoms are 1.65 Å apart. Its largest moments, in μB, are 0.28 on Zr, 0.10 on H and 0.10 on Zr.", "energy_eV": {"HSE06": -571.495}, "of_which_Kumagai_Oba_correction_eV": 0.122}, {"method": "HSE06", "charge": -3, "stable_for_fermi_levels_eV": [4.62, 5.29], "net_spin_μB": 0, "structure": "One O lies between the sites, with 3 Zr at 2.06 to 2.18 Å, 5 O at 2.35 to 2.57 Å and 1 H at 2.43 Å. One H lies between the sites, with 3 Zr at 1.98 to 2.13 Å and 3 O at 2.10 to 2.17 Å. Those two atoms are 2.43 Å apart. Of the host's other atoms, these have drawn together: O–Zr from 3.75 to 2.82 Å.", "energy_eV": {"HSE06": -568.447}, "of_which_Kumagai_Oba_correction_eV": 0.392, "nearest_atoms": ["O 0.99 -0.33 0.62", "H -0.99 0.33 -0.62", "Zr -0.86 2.28 -0.93", "Zr -0.85 0.01 1.48", "O -2.69 1.43 -0.03", "Zr 1.56 -2.31 1.15", "Zr -2.94 -0.19 -1.33", "O 0.56 1.08 -1.89", "O -1.91 -1.41 0.28", "Zr 1.99 -0.24 -1.31", "O 0.18 -1.52 2.48", "O 1.05 -2.08 -0.98", "O -0.20 1.91 1.00", "O -1.93 1.30 -2.65", "O -1.44 -1.37 -2.40", "O 2.85 1.30 -0.02", "O 3.33 -1.33 0.25", "O 2.35 1.33 2.63"], "next_state_found": {"method": "HSE06", "higher_by_eV": {"HSE06": 0.09}, "net_spin_μB": 0, "structure": "One O lies between the sites, with 3 Zr at 2.07 to 2.14 Å and 6 O at 2.35 to 2.69 Å. One H lies between the sites, with 2 Zr at 2.00 to 2.01 Å and 4 O at 2.17 to 2.24 Å. Those two atoms are 4.36 Å apart. Of the host's other atoms, these have drawn together: O–Zr from 3.75 to 2.83 Å."}}], "search": {"charges_tried": [-5, -4, -3, -2, -1, 0, 1, 2, 3], "r2SCAN_relaxations_in_the_small_cell": 598, "r2SCAN_relaxations_in_the_main_cell": 82, "HSE06_relaxations": 50}, "host_crystal": {"lattice": "relaxed in r²SCAN", "primitive_cell_Å": ["5.1540 0.0000 -0.0098", "0.0000 5.2256 0.0000", "-0.8618 0.0000 5.2606"], "atoms_Å": ["Zr 0.9036 0.2201 1.5249", "Zr 3.3885 5.0055 3.7259", "Zr 3.8195 2.8328 1.0956", "Zr 0.4727 2.3927 4.1552", "O -0.1904 3.8812 2.7459", "O 4.4826 1.3444 2.5049", "O 4.0516 1.2684 5.1352", "O 0.2405 3.9572 0.1156", "O 1.6574 0.8734 3.4432", "O 2.6348 4.3522 1.8076", "O 2.2039 3.4861 4.4379", "O 2.0883 1.7394 0.8129"], "static_permittivity_in_r2SCAN_xx_yy_zz": [22.5, 21.0, 16.8], "supercells": {"small": {"atoms": 72, "nearest_image_Å": 9.6}, "main": {"atoms": 144, "nearest_image_Å": 12.5, "matrix": [[-1, -2, -1], [1, -2, 1], [-2, 1, 1]], "k_point": [0.23, -0.23, 0.208]}, "large": {"atoms": 288, "nearest_image_Å": 16}}}, "notes_on_the_results": {"notes_with_values_in_HSE06_unless_they_name_another_method": ["The perfect crystal may itself gain by joining two O atoms where the Fermi level is near the valence band, so values there may be those of a metastable host.", "In HSE06 the host traps a hole by itself, 0.21 eV from the band's edge, so a further one that a defect holds no more than 0.05 eV deeper isn't counted."]}, "run_times": ["search of many r²SCAN relaxations, four at a time, in the small cell, 14 runs (73 to 74 atoms): 902 to 1,856 s each on 16 vCPUs (AMD EPYC, Intel Xeon).", "r²SCAN relaxation, in the main cell, 82 runs: 39 to 789 s each on 8 vCPUs (AMD EPYC, Intel Xeon).", "HSE06 band edges, in the primitive cell (12 atoms): 15 s on 32 vCPUs (AMD EPYC).", "r²SCAN band edges, in the primitive cell, 2 runs (12 atoms): 4 to 33 s each on 32 vCPUs (AMD EPYC).", "HSE06 relaxation, in the main cell, 33 runs: 6 to 31 s each on one H100.", "r²SCAN relaxation, in the large cell, 5 runs: 4 to 13 s each on one H100.", "PBE0 relaxation, in the main cell, 5 runs: 5 to 9 s each on one H100.", "PBE0 band edges, in the primitive cell (12 atoms): 13 s on 32 vCPUs (AMD EPYC).", "HSE06 relaxation, in the main cell, 18 runs: 171 to 2,253 s each on 16 vCPUs (Intel Xeon).", "r²SCAN relaxation, in the main cell: 185 s on 16 vCPUs (Intel Xeon).", "HSE06 band edges, in the primitive cell (12 atoms): 33 s on 16 vCPUs (Intel Xeon).", "PBE0 band edges, in the primitive cell (12 atoms): 25 s on 16 vCPUs (Intel Xeon)."]}